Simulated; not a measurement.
{"formula": "RbPtP", "space_group": "P-6m2", "property": "plasma frequency and Fermi velocity", "method": {"name": "r²SCAN+rVV10", "program": "The DFT code and BoltzTraP2 26.3.1", "known_error": "In our tests on 28 metals, its plasma frequencies missed the measured ones by 13% in the median and were mostly too high, most of all in the magnets Fe and FeSn, at 1.7 and 2.6 times the measured."}, "notes": ["BoltzTraP2 interpolated the bands from 3744 irreducible k-points. The sums over the Fermi surface are at 300 K, without spin–orbit coupling. The plasma frequency is Drude's, unscreened. All electrons are taken to have one mean free path λ, which isn't calculated. Correlations that make electrons heavier are left out."], "caution": "The crystal's structure or ground state is in some doubt; see the notes after the results.", "values": {"plasma_frequency_eV": 5.87, "rms_fermi_velocity_1e5_m_per_s": 6.88, "resistivity_times_mean_free_path_1e-16_ohm_m2": 11.3, "lowest_plasma_frequency_eV": 0.57, "highest_plasma_frequency_eV": 7.17, "resistivity_times_mean_free_path_along_best_axis_1e-16_ohm_m2": 7.63, "resistivity_times_mean_free_path_along_worst_axis_1e-16_ohm_m2": 384}, "structure": {"cell": {"a": 3.963, "c": 5.531}, "sites": [["Rb", "1a", 0, 0, 0], ["Pt", "1d", "1/3", "2/3", 0.5], ["P", "1f", "2/3", "1/3", 0.5]], "relaxed_in": "r²SCAN+rVV10", "starting_structure": "a calculated one, made by putting other elements into a structure from the Materials Project or the Crystallography Open Database and relaxing it with the learned potential PET-OMat"}, "ground_state": {"method": "r²SCAN+rVV10", "program": "dft", "energy_above_hull_meV_per_atom": 130, "magnetic_order": "none"}, "notes_on_the_results": {"notes": ["The plasma frequency is 7.17 eV in the ab plane and 0.57 along c, with a root mean square of 5.87. On their own k-mesh, these sums have 0.70 states per eV and atom at the Fermi level.", "The resistivity times λ is 7.63 × 10⁻¹⁶ Ω m² in the ab plane and 384 along c, with a harmonic mean of 11.3.", "The remaining notes are on the crystal's structure and ground state.", "The crystal lies 130 meV per atom above another structure of this formula, one from Alexandria in space group P2_1/c.", "Spin–orbit coupling takes the ground state's density of states at the Fermi level from 0.78 to 0.53 per eV per atom. So large a change may come from a sharp peak, and is then unreliable."]}, "run_times": {"this_property": ["r²SCAN+rVV10 single point with band energies, 7 runs (3 atoms, 700 k-points): from 8 s (bands at 231 k-points) to 17 s (bands at 320 k-points) on 4 vCPUs (Intel Xeon), summing to 93 s.", "r²SCAN+rVV10 single point with band energies, 2 runs (3 atoms, 700 k-points): 20 s (bands at 3,744 k-points) and 24 s (bands at 1,404 k-points) on 16 vCPUs (Intel Xeon).", "BoltzTraP2, band interpolation and Boltzmann transport, 4 runs (3 atoms, 2 bands): from 9 s (95 irreducible k-points) to 25 s (1,404 irreducible k-points) on 4 vCPUs (Intel Xeon), summing to 54 s.", "BoltzTraP2, band interpolation and Boltzmann transport (3 atoms, 2 bands, 3,744 irreducible k-points): 1.7 min on 32 vCPUs (AMD EPYC).", "Together these used 76 vCPU-minutes."]}}